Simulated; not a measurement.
{"step": "MoCl4* + Si* → MoCl3* + SiCl*", "covered_by": "Si*, 21 in the cell, or 16.9 a nm²", "face": "tetragonal MoSi₂(112)", "about": "Part of a network of reactions for the thermal atomic layer deposition of MoSi2 on itself. The slab was cut from the crystal at rev-vdW-DF2's lattice (a = 3.215, c = 7.867 Å), and is 8.3 Å thick, with its lowest 57% of atoms held and Si outermost. In rev-vdW-DF2 it had the lowest surface energy of 19 endings of 9 low-index faces that aren't polar, each in its smallest cell, at chemical potentials midway between those of the film's equilibria with its two neighbouring solids. In rev-vdW-DF2's tests of this slab with Cl, CO and an adatom, a finer k-mesh than the energies' moved an energy of adsorption by up to 0.02 eV (1.8%), a wider cell (where the site was the same) by 0.03 eV (2.3%), and more held layers by 0.09 eV (7.4%), where the percentages are of those energies' mean size. Its outer atoms shift off their symmetric places, in patterns that lie within 0.02 eV a cell of one another. The film is taken to be this form of the crystal, though it may grow in another, or be amorphous.", "method": "Plane-wave PAW DFT in our DFT code. rev-vdW-DF2 made the structures and vibrations, from starts that learned potentials proposed, and r²SCAN+rVV10, optB88-vdW and RPBE are single points on those structures. optB88-vdW is close kin to rev-vdW-DF2, so their agreement shows little. RPBE has no dispersion, so it binds large fragments too weakly, to the slab and to each other. A star marks what is adsorbed. Energies are electronic, with no zero-point energy unless they say so. PET-MAD ran with D3 dispersion. The slab is Mo24Si60, with its lowest 48 atoms held, in a cell of 1.24 nm² by 27.5 Å, with a dipole correction. Its k-mesh is 2×2 shifted for structures and 3×3 for energies, which are extrapolated from a Gaussian smearing of 0.2 eV. Each energy had a search for lower electronic states. rev-vdW-DF2's also tested for a magnet, and the other methods have spin only where it found one. In a bond or a structure the slab's atoms are marked (s) and the layer's (l), and z is from the slab's highest atom under the layer alone. Atoms count as bonded within 1.22 times the sum of their covalent radii plus 0.1 Å, and hollows of different stacking aren't told apart. Wavenumbers are with the slab held still, so by the reduced mass the stretch of a bond to one of its atoms is too low, by up to about half where that atom is much the lighter. The layer is held still too, so the stretch of a heavy atom's bond to one of its light atoms can be several times too low. The layer serves as the surface. Its atoms stay near their places in the lowest arrangement found in which all touch the slab, and none of the slab's moves by over about 1.8 Å. Each energy is taken against that layer alone. Whatever the equation names is added to the whole layer. Whether such a layer would form, or last at a process's temperature, isn't tested here. Each reactant and product is at its lowest found, in a cell of its own with the whole layer.", "the_layer_alone_in_rev-vdW-DF2": {"copies_by_their_bonds": {"Si to 1 Si": 10, "Si to 1 Mo and 2 Si": 5, "Si to 1 Mo and 3 Si": 2, "no bond to the slab": 2, "Si to 1 Mo and 1 Si": 1, "Si to 1 Mo and 4 Si": 1}, "contacts_of_bonding_length_between_copies": {"Si–Si": 33}, "it_rebuilds_the_face": "It moves atoms of the slab by up to about 1.6 Å."}, "search": "The learned potential PET-MAD began 18 scans and 40 guesses with the bonds half made, and refined the lowest. Another search began from a low pose of MoCl4* that DFT had relaxed. DFT tried only the lowest few paths, and a lower one may exist. Moves between sites are taken to be faster than the step.", "known_errors": ["Against 15 barriers of small molecules on Ru, Rh, Ir and NiAl, derived from measurements (three are those of functionals that match molecular beams, one of them RPBE), the mean absolute error was 0.41 eV (46% of the mean size) in rev-vdW-DF2, 0.50 (55%) in r²SCAN+rVV10, 0.35 (39%) in optB88-vdW and 0.16 (18%) in RPBE. On average rev-vdW-DF2 put the 7 from the gas 0.56 eV (77%) too low, the 5 splittings on the surface 0.29 eV (31%) too low and the 3 recombinations 0.28 eV (22%) too high. In rev-vdW-DF2, 29 differences between them of over 0.2 eV (0.87 on average) were 58% off, and 86% had the right sign. So rev-vdW-DF2 missed our pass mark (0.2 eV and 25%, with differences under 50% off and 85% right in sign). RPBE met it. Trends between faces are barely tested. No measured case had a halogen, a precursor or a large ligand, or was on Mo or a silicide.", "In all 26 whole reactions that were checked against tabulated enthalpies (of metal halides, carbonyls and RuO₄), all four methods put the way from the gaseous precursor to the film too far uphill, by a mean 1.6 to 1.9 eV a molecule (47% to 57% of the mean size). Their spread doesn't show this error, and how it's shared among the steps is unknown.", "That check is of clean faces. Among spectators only two values were checked, water's binding among O on Ru and CO's barrier to burning among O on Rh (with 0.44 of a layer, against the measured 0.5), and the mean absolute error was 0.18 eV (20% of the mean size) in rev-vdW-DF2, 0.33 (37%) in r²SCAN+rVV10, 0.18 (21%) in optB88-vdW and 0.27 (30%) in RPBE. These are too few for a pass.", "A lower arrangement may exist. A fragment that is no step's reactant has seldom had such a start.", "Of 161 random states and tops on covered faces, a search twice as long from another seed found one lower by over 0.1 eV for 29 (18%), by 1.12 eV at most, and only a higher one for 25. It found one for 1 of the 2 that had none.", "In 14 random cases with no spin in the narrower cells, VASP's r²SCAN+rVV10 gave the saddles' heights over their two ends within 0.008 eV of this program's on average (1.0% of their mean size), and 0.04 eV at worst."], "outcome": "The top is a saddle that was converged on DFT's forces, with a negative curvature along its mode. DFT relaxations from its two sides gave the structures before and after it. Those could stop at 0.05 eV/Å, so either may be a shelf and no true minimum.", "top_above_the_reactants_eV": {"covered": {"r²SCAN+rVV10": 0.39, "optB88-vdW": 0.57, "RPBE": 0.22}}, "rates": {"about": "By transition-state theory, at kT/h over the highest in free energy of the top and the two sides, with no tunnelling, diffusion or count of equivalent paths. Where two fragments meet, a constant is per site, and is to be multiplied by both coverages. The adsorbate's atoms vibrate harmonically on a rigid slab, with imaginary modes and those under 50 cm⁻¹ raised to that, which understates the entropy of what is loosely bound. They leave out the layer's own vibrations and the entropy of its arrangements. The products apart have no energy here, so no rise to them is counted.", "°C": [200, 300, 400], "forward": {"rev-vdW-DF2_zero_point_change_to_the_top_eV": -0.02, "rev-vdW-DF2_prefactor_over_the_top_at_300_°C_per_s": "1.4e+13", "log10_rate_constant_per_s": {"rev-vdW-DF2": [6.8, 7.9, 8.7], "r²SCAN+rVV10": [9.1, 9.8, 10.4], "optB88-vdW": [7.2, 8.3, 9.0], "RPBE": [11.0, 11.4, 11.7], "range": [4.2, 3.5, 3.0], "range_without_RPBE": [2.3, 1.9, 1.7]}}}, "in_rev-vdW-DF2": {"apart": {"MoCl4*": "Mo to 3 Si; Cl to 1 Si (×2)", "Si*": "Si to 3 Si"}, "along_the_path": {"before": {"eV_against_the_top_on_the_structures_mesh": -0.29, "parting_Mo1–Cl2_Å": 2.38, "forming_Cl2–Si6_Å": 3.74, "bonded": "Mo to 2 Si; Cl to 1 Si; Si to 4 Si"}, "top": {"eV_against_the_top_on_the_structures_mesh": 0.0, "parting_Mo1–Cl2_Å": 2.6, "forming_Cl2–Si6_Å": 2.75, "bonded": "Mo to 2 Si; Cl to 1 Si; Si to 4 Si"}, "after": {"eV_against_the_top_on_the_structures_mesh": -0.69, "parting_Mo1–Cl2_Å": 4.4, "forming_Cl2–Si6_Å": 2.08, "bonded": "Mo to 2 Si; Si to 3 Si"}}, "at_the_top": {"bonds_to_the_slab_Å": {"Mo1–Si(l)": [2.5, 2.53], "Cl3–Si(l)": [2.59], "Si6–Si(l)": [2.33, 2.4, 2.44, 2.86]}, "own_bonds_Å": {"Mo1–Cl2": 2.6, "Mo1–Cl3": 2.48, "Mo1–Cl4": 2.34, "Mo1–Cl5": 2.35}, "bader_charge_e": -0.86, "bader_charges_e": {"Mo1": 1.19, "Cl2": -0.57, "Cl3": -0.55, "Cl4": -0.53, "Cl5": -0.53, "Si6": 0.12}, "work_function_eV": {"the_layer_alone": 4.62, "with_it": 5.36}, "moment_of_the_cell_μB": 1.71, "wavenumbers_cm-1": "85i 34 46 72 79 95 113 117 135 147 168 184 206 238 279 317 339 350", "structure_Å": "Mo1 0.00 0.00 3.97; Cl2 -0.08 -2.59 4.18; Cl3 0.12 2.42 4.51; Cl4 -2.25 -0.13 4.60; Cl5 2.21 -0.01 4.77; Si6 0.59 -4.54 2.36; Si(l) -1.02 1.18 1.98; Si(l) 1.25 -1.01 2.06; Si(l) 2.45 -6.05 2.39; Si(l) 1.41 -5.92 0.00; Si(l) 0.06 -2.69 0.85; Si(l) -1.50 -5.51 2.00"}}, "notes": ["The equation's Si* is a further atom on the whole layer, which is often bound more weakly than the layer's own, and its coverage isn't the layer's. Handing the same piece to the layer's own atoms is another step, the plain splitting."], "doubts": ["Some of these results are doubtful; see the notes after them."], "notes_on_the_results": {"doubts": ["MoCl4* moves distant atoms of the slab or the layer by up to 0.58 Å, so its energy may include a change of the face itself.", "Si* moves distant atoms of the slab or the layer by up to 0.55 Å, so its energy may include a change of the face itself.", "The top moves distant atoms of the slab or the layer by up to 0.55 Å, so its energy may include a change of the face itself.", "The clean face's top moves distant atoms of the slab by up to 1.01 Å, so its energy may include a change of the face itself."]}, "run_times": ["a search for a fragment's layers with the learned potential PET-MAD (113 atoms): 2,237 s on 16 vCPUs (AMD EPYC).", "anneals by molecular dynamics, and relaxations with a learned potential, and not DFT (105 atoms): 147 s on one shared H100.", "relaxations with a learned potential, and not DFT (105 atoms): 1 s on one shared H100.", "rev-vdW-DF2 relaxation of a slab in our DFT code, 5 runs (105 atoms): 83 to 155 s each on 16 vCPUs (AMD EPYC, Intel Xeon).", "rev-vdW-DF2 single point on a slab in our DFT code, with a search for lower electronic states, 5 runs (105 atoms): 18 to 253 s each on 16 vCPUs (AMD EPYC).", "a search for a fragment's poses with the learned potential PET-MAD (110 atoms): 1,377 s on 16 vCPUs (AMD EPYC).", "a search for a step's saddles with the learned potential PET-MAD, 2 runs (111 atoms): 1,608 to 1,757 s each on 16 vCPUs (AMD EPYC, Intel Xeon).", "rev-vdW-DF2 search for a saddle and its ends in our DFT code, with the learned potential PET-MAD choosing the steps, 2 runs (111 atoms): 654 to 1,787 s each on 16 vCPUs (AMD EPYC).", "r²SCAN+rVV10 single point on a slab in our DFT code, with a search for lower electronic states, 2 runs (105 atoms): 132 to 304 s each on 16 vCPUs (AMD EPYC, Intel Xeon).", "optB88-vdW single point on a slab in our DFT code, with a search for lower electronic states, 2 runs (105 atoms): 37 to 87 s each on 16 vCPUs (AMD EPYC, Intel Xeon).", "RPBE single point on a slab in our DFT code, with a search for lower electronic states, 2 runs (105 atoms): 45 to 104 s each on 16 vCPUs (Intel Xeon).", "rev-vdW-DF2 single point on a slab in our DFT code, with a search for lower electronic states (111 atoms): 228 s on 32 vCPUs (AMD EPYC).", "r²SCAN+rVV10 single point on a slab in our DFT code, with a search for lower electronic states (111 atoms): 223 s on 32 vCPUs (AMD EPYC).", "optB88-vdW single point on a slab in our DFT code, with a search for lower electronic states (111 atoms): 183 s on 32 vCPUs (AMD EPYC).", "RPBE single point on a slab in our DFT code, with a search for lower electronic states (111 atoms): 296 s on 32 vCPUs (Intel Xeon).", "rev-vdW-DF2 force constants of an adsorbate by finite differences in our DFT code (111 atoms): 952 s on 16 vCPUs (AMD EPYC)."]}